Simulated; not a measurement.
{"formula": "CaYZn2Al2", "space_group": "P-3m1", "property": "electric field gradients and quadrupole couplings", "method": {"name": "r²SCAN", "program": "dft", "known_error": "In our tests on 74 crystals, 83 quadrupole couplings of various elements lay typically 10% from the measured ones, and within 25% four times in five, though small ones can be far off."}, "notes": ["The gradients are for atoms at rest. Vzz is the tensor's principal value of largest size. A coupling is the size of eQVzz/h, for the isotope's tabulated quadrupole moment Q (Stone, IAEA, INDC(NDS)-0833, 2021)."], "caution": "Some of these results are doubtful; see the notes after them.", "structure": {"cell": {"a": 4.499, "c": 7.366}, "sites": [["Ca", "1a", 0, 0, 0], ["Y", "1b", 0, 0, 0.5], ["Zn", "2d", "1/3", "2/3", 0.2823], ["Al", "2d", "1/3", "2/3", 0.7206]], "relaxed_in": "r²SCAN", "starting_structure": "a calculated one from the Alexandria database"}, "values": {"sites": {"Ca": {"Vzz_1e21_V_per_m2": -1.66, "asymmetry": 0.0, "isotope": "43Ca", "quadrupole_coupling_size_MHz": 1.63, "highest_NQR_line_MHz": 0.35}, "Y": {"Vzz_1e21_V_per_m2": 1.0, "asymmetry": 0.0}, "Zn": {"Vzz_1e21_V_per_m2": 6.32, "asymmetry": 0.0, "isotope": "67Zn", "quadrupole_coupling_size_MHz": 18.6, "highest_NQR_line_MHz": 5.59}, "Al": {"Vzz_1e21_V_per_m2": 2.99, "asymmetry": 0.0, "Vzz_axis": "along c", "isotope": "27Al", "quadrupole_coupling_size_MHz": 10.6, "highest_NQR_line_MHz": 3.18}}}, "ground_state": {"method": "r²SCAN", "program": "dft", "energy_above_hull_meV_per_atom": 24, "magnetic_order": "none"}, "notes_on_the_results": {"notes": ["By Löwdin's projections, Al's p orbital along the axis of Vzz holds 0.89 electrons, and the two across it 1.04 each on average. These counts move charge from anions to cations, so they compare only between sites with like neighbours, and to about 0.03 electron. In our tests an imbalance of under 0.2 electron followed the gradient poorly.", "At Ca, Y and Zn, a coarser mesh of k-points may change the gradient by up to a quarter, or by 0.04 × 10²¹ V/m² where it is small."]}, "run_times": {"this_property": ["r²SCAN single point with electric field gradients (6 atoms, 3,564 k-points): 10 s on 16 vCPUs (AMD EPYC).", "r²SCAN single point with electric field gradients (6 atoms, 1,728 k-points): 14 s on 4 vCPUs (AMD EPYC).", "r²SCAN single point (6 atoms, 847 k-points): 11 s on 4 vCPUs (AMD EPYC).", "Together these used 4.3 vCPU-minutes."]}}